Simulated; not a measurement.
{"formula": "CsMgNpF6", "space_group": "Imma", "property": "relaxed structure and formation energy", "method": {"name": "r²SCAN+U (U = 1 eV on Np)", "program": "dft", "known_error": "On 18 oxides and halides of Np and Pu in our tests, each left out of the fit of its elements' energies, it missed measured formation enthalpies by 0.04 eV per atom on average, but, partly against estimated enthalpies, it put some halides 0.05 to 0.27 too low."}, "notes": ["A learned potential took the relaxation's first steps, and DFT finished it. No distortion of lower symmetry was looked for, except any that an order of spins or orbitals brings, so the crystal may be unstable against one.", "The values with spin–orbit coupling rest on a further run, with no atom moved and the spins started along c. All the others leave it out.", "The hull is built from a list of measured and predicted phases of these elements, in the same method. Most of those were relaxed by a learned potential and then loosely by DFT, which in a few left the potential's cell as it was.", "The energies of the metals with a U, and of O₂, F₂ and Cl₂, each have a shift that is fitted to measured formation enthalpies.", "In our tests on halides, partly against estimated enthalpies, the method favoured trivalent Np too much, by up to 0.25 eV per atom, which bears on the energy above the hull.", "A label such as F1 counts that element's sites, in the structure's order.", "The formation energy is relative to bcc Cs, hcp Mg, Np's fitted energy and F₂'s fitted energy.", "Our list of phases has no other structure of this formula, so none was compared.", "The moments on neptunium are the spins alone, without the orbital moment, which opposes the spin and is usually as large or larger. The real moments on neptunium, and their order, may be quite different, or they may vanish.", "Neptunium has no stable isotope, so this crystal is radioactive.", "The formation energy isn't corrected for spin–orbit coupling.", "In our tests on NpO₂ and PuO₂, the gap in r²SCAN+U was 0.9 to 1.4 eV too narrow (against the measured gaps in McCleskey et al., J. Appl. Phys. 113, 013515, 2013).", "With spin–orbit coupling a gap in r²SCAN+U is usually too narrow, so it needn't be nearer the real one than the gap without.", "r²SCAN+U can choose the wrong magnetic order, or give one to a crystal that really has none."], "caution": "Some of these results are doubtful; see the notes after them.", "structure": {"cell": {"a": 7.428, "b": 8.056, "c": 10.237}, "sites": [["Cs", "4e", 0, 0.25, 0.5885], ["Mg", "4c", 0.25, 0.25, 0.25], ["Np", "4a", 0, 0, 0], ["F", "4e", 0, 0.25, 0.1801], ["F", "4e", 0, 0.25, 0.8826], ["F", "16j", 0.2333, 0.0716, 0.3834]], "relaxed_in": "r²SCAN+U (U = 1 eV on Np)", "before_relaxation": {"source": "a calculated one from the Alexandria database", "space_group": "Imma", "cell": {"a": 7.62, "b": 8.111, "c": 10.519}, "sites": [["Cs", "4e", 0, 0.25, 0.5878], ["Mg", "4c", 0.25, 0.25, 0.25], ["Np", "4a", 0, 0, 0], ["F", "4e", 0, 0.25, 0.2076], ["F", "4e", 0, 0.25, 0.8913], ["F", "16j", 0.2465, 0.0713, 0.3849]]}}, "values": {"formation_energy_eV_per_atom": -3.755, "energy_above_hull_meV_per_atom": 69, "band_gap_eV": 2.87, "gap_is_direct": true, "least_direct_gap_eV": 2.87, "density_g_per_cm3": 5.51, "volume_Å3_per_atom": 17.02, "magnetic_order": "antiferromagnetic", "kind_of_order_is_decided_in_this_method": true, "net_moment_μB_per_formula_unit": 0.0, "band_gap_with_spin_orbit_eV": 2.67, "dimensions_of_bonding": 3, "is_polar": false, "nearest_neighbours_Å": {"Mg–F": 1.99, "Np–F": 2.35, "Cs–F": 3.01}, "neighbours": {"Cs": "9 F (1 at 3.01, 4 at 3.08 and 4 at 3.13 Å) [2 more F at 3.73 Å]", "Mg": "6 F at 1.99 Å [MgF₆ octahedron, angles 79 to 101°]", "Np": "8 F (2 at 2.35, 4 at 2.38 and 2 at 2.73 Å)", "F1": "2 Mg at 1.99 Å (138° apart) and 2 Np at 2.73 Å", "F2": "2 Np at 2.35 Å (118° apart) and 1 Cs at 3.01 Å", "F3": "1 Mg at 1.99 Å, 1 Np at 2.38 Å and 2 Cs at 3.08 and 3.13 Å"}, "shortest_distances_of_other_pairs_Å": {"Mg–Mg": 3.71, "Mg–Np": 3.75, "Cs–Mg": 3.93}, "lowest_mixture_of_other_formulas": [{"formula": "Cs7Mg6F19", "space_group": "C2/m", "share_of_atoms": 0.508, "formation_energy_eV_per_atom": -3.485, "structure_is_by_analogy": true}, {"formula": "NpF3", "space_group": "P6_3cm", "share_of_atoms": 0.444, "formation_energy_eV_per_atom": -4.209, "structure_is_by_analogy": true}, {"formula": "MgF2", "space_group": "P4_2/mnm", "share_of_atoms": 0.048, "formation_energy_eV_per_atom": -3.849, "structure_is_from": "the Materials Project"}], "energy_above_that_mixture_meV_per_atom": 69}, "notes_on_the_results": {"notes": ["Through its 6 F, Mg shares edges with 4 Np, and corners with 2 Mg (Mg–F–Mg 138°). Through its 8 F, Np shares edges with 4 Mg and 2 Np. That count leaves out Cs.", "Occupations of the f shells' natural orbitals, out of 1 for each spin, with U = 1 eV on Np: Np, majority 1.00 × 3, 0.99, 0.05, 0.03, 0.02 and minority 0.04, 0.03, 0.02, 0.01 × 3, 0.00. These 5f orbitals are found without spin–orbit coupling, which would mix them, so the real states are combinations of them.", "The electrons with a U may settle in several states, and this is the lowest that a search found in this cell.", "The band gap is direct, at Γ. The conduction bands are as low at the zone-boundary point k = (0, 0.5, 0.5), to within 0.01 eV. Here k is in the reciprocal axes of the conventional cell."]}, "run_times": {"relaxation_and_ground_state": ["The learned potential PET-OMat, first guess at the structure, which DFT may not use (18 atoms): 10 s on 4 vCPUs (Intel Xeon).", "r²SCAN+U single point, 10 runs (spin-polarised): from 27 s (18 atoms, 16 k-points, light settings) to 99 s (18 atoms, 3×3×3 k-mesh) on 4 vCPUs (Intel Xeon), summing to 8.2 min.", "r²SCAN+U single point, 6 runs (spin-polarised): from 19 s (36 atoms, 16 k-points, light settings) to 59 s (72 atoms, 8 k-points, light settings) on 16 vCPUs, summing to 3.3 min.", "r²SCAN+U search for the lowest filling of the orbitals, 2 runs (18 atoms, 2×2×2 k-mesh, spin-polarised, light settings): 31 to 50 s each on 4 vCPUs (Intel Xeon).", "r²SCAN+U relaxation (18 atoms, 3×3×3 k-mesh, spin-polarised, 10 steps): 82 s on 16 vCPUs (Intel Xeon).", "r²SCAN+U single point with band energies, 3 runs (18 atoms, spin-polarised): from 30 s (3×3×3 k-mesh, bands at 15 k-points) to 85 s (5×5×5 k-mesh, bands at 80 k-points) on 16 vCPUs (Intel Xeon), summing to 2.8 min.", "r²SCAN+U+SOC single point with band energies, 2 runs (18 atoms, 3×3×3 k-mesh): 5.5 min (bands at 15 k-points) and 18 min (with a search for the band edges over many further k-points) on 16 vCPUs (Intel Xeon).", "Together these used 8.8 vCPU-hours."]}}